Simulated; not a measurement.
{"formula": "CdGeAs2", "space_group": "I-42d", "property": "point defect", "of": {"defect": "interstitial H"}, "method": {"name": "HSE06 supercell at one k-point, with the atoms held where r²SCAN+rVV10 left them after a search in PBEsol, and corrected for its size", "program": "VASP 6.6.1, with our DFT code for the band gap and the permittivities, and pydefect 0.10.1 for the correction", "known_error": "Hydrogen's levels were 0.09 eV from measured ones on average in eight semiconductors."}, "notes": ["A shallow level's depth isn't the hybrid's own, since the model takes its mass and permittivity from the study in r²SCAN."], "caution": "Some of these results are doubtful; see the notes after them.", "values": {"host_band_gap_eV": 0.52, "stable_charges": [1, 0], "transition_levels": [{"charges": "+1/0", "above_valence_band_eV": 0.52, "below_conduction_band_eV": 0.0, "kind": "shallow donor"}]}, "structure": {"cell": {"a": 5.957, "c": 11.236}, "sites": [["Cd", "4a", 0, 0, 0], ["Ge", "4b", 0, 0, 0.5], ["As", "8d", 0.2784, 0.25, 0.125]], "relaxed_in": "r²SCAN+rVV10", "starting_structure": "a calculated one from the Materials Project"}, "ground_state": {"method": "r²SCAN+rVV10", "program": "our DFT code", "energy_above_hull_meV_per_atom": 0, "magnetic_order": "none"}, "notes_on_the_results": {"notes": ["Charges from +1 to −1 were calculated, in a supercell of 48 atoms whose images lie 11.0 Å apart. There, at one mean-value k-point, away from Γ, VASP relaxed ten defect structures with PBEsol, and then, with r²SCAN+rVV10, the best at each charge that the defect held. A relaxation stops, often at its first step in the second functional, once it is predicted to gain under 4 meV more in the first or 8 meV in the second, and that gain is counted. One that runs out of steps may have up to 50 meV left. The size correction (after Kumagai and Oba) uses a static permittivity of 15.2 to 15.7 by axis, from our DFT code's perturbation theory with r²SCAN. That functional gives this crystal a direct gap of only 0.18 eV, so the permittivity is a rough one, from a coarse k-mesh that avoids the points of high symmetry.", "VASP then ran HSE06 on three of the defect's structures and on the perfect cell, with the atoms held. Those are the states that were stable in r²SCAN or might become so, and the hybrid hasn't tested any other charge. The valence-band top is the perfect cell's highest level, moved by r²SCAN's step from its k-point to the true top, and the gap of 0.5 eV is HSE06's by our DFT code.", "As the Fermi level rises through the gap, the defect's charge goes from +1 to 0. (+1/0) is shallow: no deeper state of its electron was found, and a hydrogen-like model with a calculated band mass of 0.055 free-electron masses binds it by under 0.01 eV. No negative state was found to be stable in the gap (though the crossing (+1/−1) lies only 0.36 eV inside the conduction band).", "Counting from the valence-band top, the study from r²SCAN+rVV10's energies, in the same gap, has (+1/0) shallow, under 0.01 eV from the conduction-band bottom by a hydrogen-like model.", "At a charge of +1, it has 1 As at 1.54 Å.", "Only its likeliest places were calculated, so a lower one may have been missed. With so narrow a gap in r²SCAN the bands are far from parabolic, so the band mass is rough, and so is a shallow level's depth. Only the nearest neighbours are listed, so longer bonds may be left out.", "The remaining notes are on the crystal's structure and ground state.", "In r²SCAN+rVV10, a gap as narrow as this crystal's is often half the real one, or less."]}, "run_times": {"this_property": ["Our DFT code, r²SCAN single point, 2 runs (8 atoms): 5 s (75 k-points) and 8 s (200 k-points) on 4 vCPUs (AMD EPYC).", "Our DFT code, r²SCAN single point with band energies, 4 runs (8 atoms): from 6 s (147 k-points, bands at 3 k-points) to 13 s (5×5×5 k-mesh, bands at 4 k-points) on 4 vCPUs (AMD EPYC), summing to 39 s.", "Our DFT code, HSE06 single point (8 atoms, 75 k-points): 23 s on 16 vCPUs (AMD EPYC).", "Our DFT code, HSE06 single point with band energies (8 atoms, 75 k-points, bands at 3 k-points): 57 s on 16 vCPUs (AMD EPYC).", "Our DFT code, r²SCAN DFPT permittivity and Born charges with their ground state (8 atoms, 75 k-points): 13 min on 4 vCPUs (AMD EPYC).", "Our DFT code, r²SCAN DFPT Γ-point phonons with their ground state (8 atoms, 75 k-points): 9.9 min on 16 vCPUs (AMD EPYC).", "pydefect, finite-size charge corrections, 12 runs: 2 to 3 s each on 4 vCPUs, summing to 27 s.", "Its runs, timed or not, include those on the perfect crystal, and the semilocal search for the defect's structures."]}}